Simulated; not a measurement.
{"formula": "CaLa2Cu2O6", "space_group": "I4/mmm", "property": "Bader charges", "method": {"name": "r²SCAN, with Bader's analysis of the density", "program": "our DFT code", "known_error": "In our tests on over 100 crystals, our DFT code's and VASP's mean charges of an element differed by 0.01 e in the median, and by about 0.3 e at most, in perchlorates, where our DFT code's match a calculation with all the electrons."}, "notes": ["Sites are numbered by element in the order of the structure's list, and are given only where an element's atoms differ by 0.05 e or more.", "A Bader charge is not an oxidation state: in a salt it's usually smaller, and in an alloy it also counts how the atoms share the space.", "Our own script averages the atoms' charges, and gives any maximum of the density on a bond between two like atoms of a non-metal or metalloid to those atoms.", "The remaining notes are on the crystal's structure and ground state.", "r²SCAN can choose the wrong magnetic order, or give one to a crystal that really has none."], "caution": "The crystal's structure or ground state is in some doubt; see the notes after the results.", "values": {"mean_charges_e": {"Ca": 1.57, "La": 2.11, "Cu": 1.07, "O": -1.32}, "charges_of_unlike_sites_e": {"O1": -1.39, "O2": -1.28}, "mean_basin_volumes_Å3": {"Ca": 11.0, "La": 18.0, "Cu": 9.6, "O": 12.4}}, "structure": {"cell": {"a": 3.804, "c": 19.385}, "sites": [["Ca", "2a", 0, 0, 0], ["La", "4e", 0, 0, 0.1749], ["Cu", "4e", 0, 0, 0.42], ["O", "4e", 0, 0, 0.295], ["O", "8g", 0, 0.5, 0.0818]], "relaxed_in": "r²SCAN", "starting_structure": "a calculated one from the Open Quantum Materials Database"}, "ground_state": {"method": "r²SCAN", "program": "our DFT code", "energy_above_hull_meV_per_atom": 9, "magnetic_order": "antiferromagnetic"}, "notes_on_the_results": {"notes": ["The remaining notes are on the crystal's structure and ground state.", "Without a U, the gap in r²SCAN of a compound with moments on an open d shell can be several times too narrow."]}, "run_times": {"this_property": ["Our DFT code, r²SCAN single point with Bader charges (22 atoms, 128 k-points, spin-polarised): 22 s on 16 vCPUs (AMD EPYC)."]}}